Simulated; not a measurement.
{"formula": "Cs2MnSnBr6", "space_group": "Fm-3m", "property": "magnetocrystalline anisotropy and orbital moments", "method": {"name": "r²SCAN with spin–orbit coupling, in the projected form, by second variation", "program": "dft", "known_error": "On insulators with first-row d³ or high-spin d⁵ ions in our tests, it missed the measured anisotropy by up to 0.35 meV per magnetic atom. On eight of those in the DFT code, second variation missed by up to 0.13 meV, which was half of that crystal's measured value, and gave the wrong sign for one with a tiny anisotropy. r²SCAN has no unique form for spins that can tilt. On 60 random magnets with small cells, in the DFT code but with older PAW data and coarser k-meshes, the spin–orbit part in its multicollinear form, which we trust less, differed from the projected form's by a median of 21%, and had the other sign for 6. In the projected form, second variation came within 10% of self-consistent runs for 56 of the 58 of those that had both."}, "notes": ["In the calculated order, spins are opposed in half of the Mn–Mn pairs at 7.88 Å and in all at 11.15 Å. The real crystal's pattern can be another.", "Spin–orbit coupling is added to the collinear state by second variation. In r²SCAN the spin moments within atomic spheres are Mn ±4.45 μB. This calculation leaves out the U, so its moments and gap differ from the ground state's. Without spin–orbit coupling, and on a rough k-mesh, the gap is about 2.3 eV.", "The anisotropy is for 0 K, and includes the dipolar energy. We haven't tested the orbital moments against measurements.", "The remaining notes are on the crystal's structure and ground state.", "In our tests on five chlorides and bromides, the gap in r²SCAN with a U was up to 1.5 eV too narrow.", "r²SCAN+U+rVV10 can choose the wrong magnetic order, or give one to a crystal that really has none."], "structure": {"cell": {"a": 11.146}, "sites": [["Cs", "8c", 0.25, 0.25, 0.25], ["Mn", "4a", 0, 0, 0], ["Sn", "4b", 0.5, 0.5, 0.5], ["Br", "24e", 0.2394, 0, 0]], "relaxed_in": "r²SCAN+U+rVV10 (U = 1.7 eV on Mn)", "starting_structure": "a calculated one from the Alexandria database"}, "values": {"anisotropy_constant_MJ_per_m3": -0.011, "anisotropy_energy_meV_per_magnetic_atom": -0.023, "easy_plane_at_right_angles_to": "[1 1 −1]", "direction_is_clear_of_the_known_error": false, "orbital_moments_μB": {"spins along [1 1 −1]": {"Mn": 0.015}, "spins along [1 −1 0]": {"Mn": 0.015}}}, "ground_state": {"method": "r²SCAN+U+rVV10", "program": "dft", "energy_above_hull_meV_per_atom": 17, "magnetic_order": "antiferromagnetic"}, "notes_on_the_results": {"notes": ["The spins come out lying in the plane at right angles to [1 1 −1]. Along [1 1 −1] they cost 0.0233 meV per magnetic atom more, so K = −0.0108 MJ/m³, to within about 0.0002 from the k-points and their smearing. K is less than semilocal functionals usually miss by in an insulator, so which direction is easier isn't settled. The order has less symmetry than the crystal, and this is for the domain whose spins are reversed by the shortest step along [110] and kept by that along [011].", "In meV per magnetic atom, the energy along [1 −1 0] less that along [1 1 −1] is made of −0.0040 from spin–orbit coupling in second variation and −0.0193 from the dipolar fields between the atoms (without a sample's shape). Half the change in each element's spin–orbit energy is Cs +0.0000, Mn +0.0006, Sn −0.0037, Br −0.0010. That splits what two elements cause together equally between them, and would add up to the first part if second order were exact.", "Orbital moments are means over a site's atoms, projected on orthogonalised (Löwdin) atomic orbitals, in second variation, and positive where parallel to the atom's spin.", "The dipolar part is summed over the spin density of the run without spin–orbit coupling. It leaves out each atom's field on itself, taking an atom to be all the points that lie nearest to it. With touching spheres as the atoms, it would be −0.0194 meV per magnetic atom, in place of −0.0193.", "In its projected form, r²SCAN sees the spin density only along the direction that is being tested, so a tilt of the spins away from that direction has no exchange field.", "The finest k-mesh has 128 points, with a smearing of 0.05 eV. The directions are compared by their free energies at that smearing. The PAW data and the cutoff, of 528 eV, are the defaults of the DFT code."]}, "run_times": {"this_property": ["r²SCAN single point (20 atoms, 16 k-points, spin-polarised): 10 s on 8 vCPUs (Intel Xeon).", "NumPy and SciPy, dipolar sum over the spin density: 14 s on 8 vCPUs (Intel Xeon).", "r²SCAN single point with force-theorem magnetic anisotropy, continued from the converged state, 2 runs (20 atoms, 16 k-points, spin-polarised): 33 s and 78 s (128-point k-mesh for the non-self-consistent bands) on 8 vCPUs (Intel Xeon).", "Together these used 18 vCPU-minutes."]}}